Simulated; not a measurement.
{"formula": "AcPdTaO6", "space_group": "P-31c", "property": "band gap", "method": {"name": "HSE06, without phonons or spin–orbit coupling, but for the values that name the coupling", "program": "dft", "known_error": "We have no test on such crystals, and in our tests on nine compounds of Pd, Pt or Ir without moments, none an oxide, fluoride or chloride, HSE06 missed the measured gap by 0.3 eV on average, either way."}, "notes": ["If this gap lies between the filled and the empty d levels of Pd, excitations within that shell can absorb light far below it.", "HSE06's band edges were sought on its k-mesh, at points where the ground state's bands lie at or near their edges, and where its own levels pointed to a narrower gap. So a place that symmetry doesn't fix is usually taken from those bands, and is only rough.", "The change that spin–orbit coupling makes to the gap is from HSE06 made self-consistent with it.", "Coordinates of k are in the reciprocal axes of the conventional cell."], "values": {"band_gap_eV": 3.48, "gap_type": "indirect, but nearly direct", "valence_top_at": "near k = (0.65, −0.31, 0.3)", "conduction_bottom_at": "near k = (0.29, 0.25, 0.42)", "least_direct_gap_eV": 3.5, "least_direct_gap_at": "near k = (0.6, −0.3, 0.38)", "band_gap_with_spin_orbit_eV": 3.42, "least_direct_gap_with_spin_orbit_eV": 3.44}, "structure": {"cell": {"a": 5.264, "c": 10.802}, "sites": [["Pd", "2c", "1/3", "2/3", 0.25], ["Ac", "2b", 0, 0, 0], ["Ta", "2d", "2/3", "1/3", 0.25], ["O", "12i", 0.0022, 0.3752, 0.6468]], "relaxed_in": "r²SCAN", "starting_structure": "a calculated one from the Alexandria database"}, "ground_state": {"method": "r²SCAN", "program": "dft", "energy_above_hull_meV_per_atom": 25, "band_gap_eV": 2.17, "band_gap_with_spin_orbit_eV": 2.11, "magnetic_order": "none"}, "notes_on_the_results": {"notes": ["At their nearest, the two edges' k-points lie 0.21 Å⁻¹ apart."]}, "run_times": {"this_property": ["HSE06 single point with band energies, 2 runs (18 atoms): 24 s (32 k-points, bands at 3 k-points) and 30 s (48 k-points, bands at 5 k-points) on 32 vCPUs (Intel Xeon).", "HSE06+SOC single point with band energies (18 atoms, 32 k-points, bands at 3 k-points): 6.0 min on 32 vCPUs (AMD EPYC).", "Together these used 3.7 vCPU-hours."]}}